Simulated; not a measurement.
{"material": "an amorphous solid of 38.7% Si₃N₄, 61.3% AlN by moles", "nominal_atomic_percent": {"Al": 15.57, "N": 54.92, "Si": 29.51}, "how_its_cells_were_made": "The learned potential PET-MAD-S 1.6 cooled 6 melts of about 102 atoms (starting temperature 3800 to 4300 K) at 83 to 94 K/ps, with its pressure corrected to DFT's, to 45% of their starting temperature, and then to 300 K in a few ps. VASP, in r²SCAN+rVV10 without spin, then relaxed each glass's atoms and volume at 0 K. Springs kept the hot anions from pairing. So fast a quench leaves more disorder than a real glass has, and the composition may really crystallise or unmix.", "cells": 6, "density": {"method": "The volume that VASP's r²SCAN+rVV10 gave after the learned potential's quench.", "known_error": "It was 4% from the measured density (root mean square) in 45 oxide glasses and dense films.", "g_per_cm3": 3.07}, "thermal_conductivity": {"method": "Calculated by the harmonic theory of Allen and Feldman, in r²SCAN+rVV10 without spin, by our plane-wave PAW DFT code. That relaxed each cell's atoms again at its volume, to 0.003 eV/Å, and found its force constants by perturbation theory, at 500 eV and Γ. They were interpolated to 4×4×4 wavevectors, with the long-ranged forces of the Born charges. A mode's diffusivity sums its couplings to the others by the heat flux, and we gave that sum's delta function a Gaussian's standard deviation of 1.7 to 1.8 meV, which is four spacings of the lower half of the modes. The modes have Bose–Einstein statistics, and the structure is frozen at every temperature. Anharmonicity, the long free paths of sound waves, any electrons' heat and a film's interfaces are left out.", "known_error": "It usually reads low, and it failed its check on films. For about 55 bulk oxide glasses at room temperature, it gave a median 0.8 of the measured value, and 0.65 to 1.1 for eight in ten. About a quarter of those were measured as diffusivities, which we multiplied by our own heat capacities. For 19 oxide and nitride films the median was 0.8 too, but that range was 0.5 to 1.6, and it predicted the changes between one laboratory's films no better than assuming none. In–Zn and In–Ga–Zn oxides read 0.45 to 0.75, and no oxide of Hf or Zr could be checked. Other temperatures are nearly unchecked, and the cold values can be much lower still, as Si₃N₄'s was at 100 K.", "numerical_tests": "In tests on three to fourteen oxide cells each, other k-points, a higher cutoff or HSE06 moved the value at 300 K by under 2%. Twice the atoms moved Al₂O₃'s by 2%, and SiO₂'s by −1 ± 8%. VASP's force constants, with our own sum, agreed within 3% in two cells.", "cautions": ["Some of these results are doubtful; see the notes after them."], "at_300_k_w_per_m_k": 1.46, "its_standard_error_over_the_cells": 0.03, "by_cell_at_300_k_w_per_m_k": {"1": 1.45, "2": 1.41, "3": 1.54, "4": 1.5, "5": 1.48, "6": 1.36}, "thermal_diffusivity_at_300_k_mm2_per_s": 0.67, "by_temperature_w_per_m_k": {"100 K": 0.52, "150 K": 0.855, "200 K": 1.12, "250 K": 1.31, "300 K": 1.46, "400 K": 1.65, "500 K": 1.77, "600 K": 1.84}, "notes_on_the_results": {"cautions": ["In every cell, halving or doubling the Gaussian changes the value at 100 K by 14 to 24%."]}}, "minimum_thermal_conductivity": {"method": "Cahill and Pohl's formula, for comparison, with the speeds of sound from Voigt's averages of VASP's r²SCAN+rVV10 elastic constants. For those a learned potential proposed how the ions follow a strain.", "known_error": "For about 75 oxides and nitrides, the value at 300 K was a median 1.0 times the measured one, and 0.7 to 1.6 for eight in ten. Such cells' Young's moduli average about a fifth under the measured ones, so the speeds are probably a tenth low.", "longitudinal_and_transverse_speeds_km_per_s": [9.8, 5.68], "at_300_k_w_per_m_k": 1.6, "at_high_temperature_w_per_m_k": 2.4}, "thermodynamics": {"method": "Our harmonic sums over the same r²SCAN+rVV10 modes of our DFT code, at constant volume.", "known_error": "They weren't checked against measurements. They leave out anharmonicity, expansion, the glass transition and the configurational entropy.", "heat_capacity_j_per_g_k": {"100 K": 0.167, "150 K": 0.323, "200 K": 0.471, "250 K": 0.6, "300 K": 0.708, "400 K": 0.866, "500 K": 0.969, "600 K": 1.04}, "vibrational_entropy_at_300_k_j_per_k_and_mole_of_atoms": 10.5, "zero_point_energy_mev_per_atom": 106.0}, "vibrations": {"method": "Our sums over the same harmonic r²SCAN+rVV10 modes and Allen–Feldman diffusivities of our DFT code, with the cells pooled. A participation ratio is 1 where all atoms share a mode's energy equally.", "known_error": "They weren't checked against measurements. In four cells of various glasses, VASP's wavenumbers agreed within about 5 cm⁻¹ (root mean square). So small a cell describes the lowest band poorly, and overstates a localised mode's participation ratio.", "columns": ["per cent of the modes", "their mean diffusivity in mm²/s", "per cent of the conductivity at 300 K", "their mean participation ratio at Γ", "per cent of the infrared intensity at Γ, by the Born charges of every cell"], "by_wavenumber_per_cm": {"0 to 100": [0.9, 3.036, 6.9, 0.14, 0.2], "100 to 200": [6.9, 1.093, 18.7, 0.43, 0.9], "200 to 300": [12.5, 0.808, 23.3, 0.46, 2.1], "300 to 400": [13.8, 0.734, 21.0, 0.48, 3.7], "400 to 500": [11.7, 0.604, 12.7, 0.48, 6.1], "500 to 600": [10.4, 0.487, 7.7, 0.43, 9.1], "600 to 700": [9.9, 0.343, 4.2, 0.38, 12.4], "700 to 800": [9.3, 0.225, 2.1, 0.27, 21.0], "800 to 900": [9.0, 0.244, 1.7, 0.26, 20.4], "900 to 1000": [7.3, 0.236, 1.0, 0.2, 11.7], "1000 to 1100": [5.3, 0.236, 0.6, 0.13, 8.2], "1100 to 1200": [2.6, 0.193, 0.2, 0.07, 3.9], "1200 to 1300": [0.3, 0.066, 0.0, 0.03, 0.4]}}, "dielectric_response": {"method": "Perturbation theory in r²SCAN+rVV10 by our DFT code, on a shifted 2×2×2 mesh, with the ions' part from the harmonic modes at Γ. One soft mode can dominate that part in a cell, so these are medians over every cell.", "known_error": "These weren't themselves checked against measurements. In 356 oxide cells both constants were a median 2% above those of a method in VASP, whose static constant erred by about 25% against measured oxides. That one was 1.6 to 1.8 times too high for five of nine films with much La or Zr, and only 0.4 to 0.6 of the four highest measured constants, those of Nb₂O₅, SrTa₂O₆, LaLuO₃ and a bismuth borate.", "electronic_dielectric_constant": 4.21, "static_dielectric_constant": 10.1, "mean_born_charges_e": {"Al": 2.79, "N": -2.51, "Si": 3.21}}, "run_times": ["r²SCAN+rVV10 relaxation, perturbation theory with a field and Allen–Feldman sums in our DFT code, 6 runs (100 to 102 atoms): 305 to 384 s each on 16 vCPUs (AMD EPYC)."]}